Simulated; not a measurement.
{"formula": "HfCl4", "space_group": "C2/c", "property": "relaxed structure and formation energy", "method": {"name": "r²SCAN+rVV10", "program": "dft", "known_error": "On crystals of molecules or chains in our tests, it missed measured formation enthalpies by 0.07 eV per atom and volumes by 3% on average. Its competing phases and elements may have used any of our builds. Put on one zero, their energies agreed within 0.13 meV per atom in nine of ten, but about one magnetic run in fifty ended in another state."}, "notes": ["The values with spin–orbit coupling rest on a further run, with no atom moved. All the others leave it out.", "The hull is built from a list of measured and predicted phases of these elements, in the same method. Most of those were relaxed by a learned potential and then loosely by DFT, which in a few left the potential's cell as it was.", "In our tests the cohesive energies of 22 transition metals missed by 0.4 eV per atom on average, and a compound carries its elements' errors in proportion.", "A label such as Cl1 counts that element's sites, in the structure's order.", "The formation energy is relative to hcp Hf and Cl₂ molecules.", "The gap of a halide in r²SCAN+rVV10 is typically 25 to 35% too narrow, by our tests."], "structure": {"cell": {"a": 7.139, "b": 14.648, "c": 6.161, "beta": 123.63}, "sites": [["Hf", "4e", 0, 0.0822, 0.25], ["Cl", "8f", 0.2303, 0.0545, 0.7264], ["Cl", "8f", 0.2519, 0.1826, 0.2562]], "relaxed_in": "r²SCAN+rVV10", "before_relaxation": {"source": "a calculated one from the Alexandria database", "space_group": "C2/c", "cell": {"a": 7.676, "b": 16.317, "c": 6.291, "beta": 119.36}, "sites": [["Hf", "4e", 0, 0.0747, 0.25], ["Cl", "8f", 0.2038, 0.0484, 0.6958], ["Cl", "8f", 0.2287, 0.1665, 0.2472]]}}, "values": {"formation_energy_eV_per_atom": -2.167, "energy_above_hull_meV_per_atom": 0, "cohesive_energy_eV_per_atom": 4.55, "band_gap_eV": 4.17, "gap_is_direct": false, "least_direct_gap_eV": 4.25, "density_g_per_cm3": 3.97, "volume_Å3_per_atom": 26.82, "magnetic_order": "none", "formation_energy_with_spin_orbit_eV_per_atom": -2.164, "band_gap_with_spin_orbit_eV": 4.14, "least_direct_gap_with_spin_orbit_eV": 4.23, "dimensions_of_bonding": 1, "is_polar": false, "nearest_neighbours_Å": {"Hf–Cl": 2.31}, "neighbours": {"Hf": "6 Cl (2 at 2.31, 2 at 2.48 and 2 at 2.65 Å) [HfCl₆ octahedron, uneven bonds, angles 81 to 101°]", "Cl1": "2 Hf at 2.48 and 2.65 Å (99° apart)", "Cl2": "1 Hf at 2.31 Å"}, "shortest_distances_of_other_pairs_Å": {"Hf–Hf": 3.91}, "lowest_mixture_of_other_formulas": [{"formula": "HfCl3", "space_group": "P6_3/mcm", "share_of_atoms": 0.8, "formation_energy_eV_per_atom": -2.024, "structure_is_by_analogy": true}, {"formula": "Cl2", "space_group": "Cmce", "share_of_atoms": 0.2, "formation_energy_eV_per_atom": -0.207, "structure_is_from": "the Materials Project"}], "energy_above_that_mixture_meV_per_atom": -506}, "measured": ["Measured on HfCl4 (P2/c): cohesive energy 4.33 eV per atom (heats of formation).", "Measured on HfCl4 (P2/c): density 3.9 g/cm³.", "Measured on HfCl4 (P2/c): formation enthalpy -991.6 kJ/mol.", "Measured on HfCl4 (P2/c): formation enthalpy -237 kcal/mol (298 K).", "Measured on HfCl4 (P2/c): formation enthalpy -239 kcal/mol, or -2.073 eV/atom.", "Measured on HfCl4 (P2/c): volume 27.35 Å³/atom (diffraction)."], "notes_on_the_results": {"notes": ["DFT reaches this structure both by itself and after a learned potential has taken the relaxation's first steps. No distortion of lower symmetry was looked for, except any that an order of spins or orbitals brings, so the crystal may be unstable against one.", "Through its 6 Cl, Hf shares edges with 2 Hf.", "The strongest bonds, judged by their lengths, form chains, and the shortest contact between those is Cl–Cl at 3.59 Å.", "Another structure of this formula, a measured one (COD 8104039) in space group P2/c, lies 2 meV per atom below the crystal, which counts as a tie, and has nearly the same volume.", "No moments survive from a start with parallel spins.", "The band gap is indirect, from the zone-boundary point k = (0, 1, 0) to a point near k = (0.06, 1, −0.49). The least direct gap lies at a point near k = (0, 1, 0.44). Here k is in the reciprocal axes of the conventional cell."]}, "run_times": {"relaxation_and_ground_state": ["The learned potential PET-MAD, first guess at the structure, which DFT may not use (10 atoms): 16 s on 4 vCPUs (AMD EPYC).", "r²SCAN+rVV10 single point, 3 runs (10 atoms): from 10 s (24 k-points) to 27 s (36 k-points, spin-polarised) on 4 vCPUs (Intel Xeon), summing to 64 s.", "r²SCAN+rVV10 relaxation, 2 runs (10 atoms): 9 s (144 k-points, 2 steps) and 10 s (40 k-points, 7 steps) on 16 vCPUs (Intel Xeon).", "r²SCAN+rVV10 relaxation, 2 runs (10 atoms, 6 steps): 18 s (24 k-points) and 21 s (20 k-points) on 4 vCPUs (Intel Xeon).", "r²SCAN+rVV10 single point with band energies (10 atoms, 40 k-points, bands at 79 k-points): 13 s on 16 vCPUs (Intel Xeon).", "r²SCAN+rVV10 single point with band energies, 3 runs (10 atoms, 40 k-points): from 10 s (bands at 7 k-points) to 18 s (bands at 30 k-points) on 4 vCPUs (Intel Xeon), summing to 40 s.", "r²SCAN+rVV10+SOC single point with band energies (10 atoms, 24 k-points, bands at 14 k-points): 5 s on 16 vCPUs (AMD EPYC).", "Together these used 20 vCPU-minutes."]}}